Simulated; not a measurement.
{"formula": "Y3ZnC", "space_group": "Pnma", "property": "magnetic ground state among collinear orders", "method": {"name": "r²SCAN", "program": "dft", "known_error": "On metals with no moment on V to Ni or in an f shell in our tests, it told rightly whether a magnet has a net moment or is an antiferromagnet in 4 of 7, gave moments to 7 of 18 that have no magnetic order, and made weak magnets' moments several times too large. Its competing phases and elements may have used any of our builds. Put on one zero, their energies agreed within 0.13 meV per atom in nine of ten, but about one magnetic run in fifty ended in another state."}, "structure": {"cell": {"a": 6.968, "b": 9.627, "c": 6.772}, "sites": [["Y", "4c", 0.0129, 0.25, 0.0878], ["Y", "8d", 0.225, 0.0427, 0.7215], ["Zn", "4c", 0.465, 0.25, 0.9844], ["C", "4a", 0, 0, 0]], "relaxed_in": "r²SCAN", "starting_structure": "a calculated one from the Alexandria database"}, "values": {"magnetic_order": "none", "kind_of_order_is_decided_in_this_method": true, "net_moment_μB_per_formula_unit": 0.0}, "ground_state": {"method": "r²SCAN", "program": "dft", "energy_above_hull_meV_per_atom": 13}, "notes_on_the_results": {"notes": ["No lower state came from starting with parallel spins."]}}